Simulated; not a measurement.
{"formula": "Nb6RhGa", "space_group": "Pm-3", "property": "plasma frequency and Fermi velocity", "method": {"name": "r²SCAN", "program": "The DFT code and BoltzTraP2 26.3.1", "known_error": "In our tests on 28 metals, its plasma frequencies missed the measured ones by 13% in the median and were mostly too high, most of all in the magnets Fe and FeSn, at 1.7 and 2.6 times the measured."}, "notes": ["BoltzTraP2 interpolated the bands from 589 irreducible k-points. The sums over the Fermi surface are at 300 K, without spin–orbit coupling. The plasma frequency is Drude's, unscreened. All electrons are taken to have one mean free path λ, which isn't calculated. Correlations that make electrons heavier are left out."], "structure": {"cell": {"a": 5.153}, "sites": [["Nb", "6f", 0.2458, 0, 0.5], ["Rh", "1a", 0, 0, 0], ["Ga", "1b", 0.5, 0.5, 0.5]], "relaxed_in": "r²SCAN", "starting_structure": "a calculated one from the Alexandria database"}, "values": {"plasma_frequency_eV": 3.27, "rms_fermi_velocity_1e5_m_per_s": 2.57, "resistivity_times_mean_free_path_1e-16_ohm_m2": 13.4}, "ground_state": {"method": "r²SCAN", "program": "dft", "energy_above_hull_meV_per_atom": 17, "magnetic_order": "none"}, "notes_on_the_results": {"notes": ["On their own k-mesh, these sums have 1.05 states per eV and atom at the Fermi level."]}, "run_times": {"this_property": ["r²SCAN single point with band energies, 2 runs (8 atoms, 432 k-points): 12 s (bands at 45 k-points) and 15 s (bands at 90 k-points) on 4 vCPUs (AMD EPYC).", "r²SCAN single point with band energies, 5 runs (8 atoms, 432 k-points): from 9 s (bands at 238 k-points) to 13 s (bands at 320 k-points) on 16 vCPUs (AMD EPYC), summing to 59 s.", "BoltzTraP2, band interpolation and Boltzmann transport, 4 runs (8 atoms): from 4 s (6 bands, 45 irreducible k-points) to 9 s (7 bands, 589 irreducible k-points) on 4 vCPUs (AMD EPYC), summing to 24 s.", "Together these used 19 vCPU-minutes."]}}